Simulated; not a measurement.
{"formula": "La2PTe", "space_group": "R3m", "property": "Bader charges", "method": {"name": "r²SCAN+rVV10, with Bader's analysis of the density", "program": "our DFT code", "known_error": "In our tests on over 100 crystals, our DFT code's and VASP's mean charges of an element differed by 0.01 e in the median, and by about 0.3 e at most, in perchlorates, where our DFT code's match a calculation with all the electrons."}, "notes": ["A Bader charge is not an oxidation state: in a salt it's usually smaller, and in an alloy it also counts how the atoms share the space.", "Our own script averages the atoms' charges, and gives any maximum of the density on a bond between two like atoms of a non-metal or metalloid to those atoms.", "Electrons between the atoms, as in an electride, count as an atom's unless the density has a maximum there.", "The values leave out spin–orbit coupling."], "structure": {"cell": {"a": 4.296, "c": 23.046}, "sites": [["La", "3a", 0, 0, 0], ["La", "3a", 0, 0, 0.1915], ["P", "3a", 0, 0, 0.5945], ["Te", "3a", 0, 0, 0.7632]], "relaxed_in": "r²SCAN+rVV10", "starting_structure": "a calculated one from the Alexandria database"}, "values": {"mean_charges_e": {"La": 1.58, "P": -1.87, "Te": -1.28}, "mean_basin_volumes_Å3": {"La": 24.1, "P": 32.4, "Te": 42.2}}, "ground_state": {"method": "r²SCAN+rVV10", "program": "our DFT code", "energy_above_hull_meV_per_atom": 62, "magnetic_order": "none"}, "notes_on_the_results": {"notes": ["The remaining notes are on the crystal's structure and ground state.", "The crystal lies 62 meV per atom above another structure of this formula, one from Alexandria in space group R-3m."]}, "run_times": {"this_property": ["Our DFT code, r²SCAN+rVV10 single point with Bader charges (4 atoms, 2,048 k-points): 62 s on 4 vCPUs (Intel Xeon)."]}}